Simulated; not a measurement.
{"property": "how strain changes a hop's barrier", "host": "rock-salt ZrN", "formula": "ZrN", "defect": "an interstitial F", "symbol": "F_i", "method": "Plane-wave PAW DFT, in a supercell of 128 sites with 4×4×4 k-points, Methfessel–Paxton smearing of 0.2 eV and the defect's own symmetry, at 0 K and without vibrations, dispersion or spin–orbit coupling. The starts are the lowest form and the highest saddle of the lowest path for long-range travel that a search with elastic bands had found in r²SCAN, without strain and with an older build. PBEsol relaxed the atoms to 0.005 eV/Å without strain, and to 0.01 at each strain of the series. The saddle, to twice those forces, came from a minimum-mode search on 2×2×2 k-points that tested its curvature and order once but not its ends, and was mostly followed by relaxations across that mode and our own Newton steps along it. r²SCAN and RPBE each moved the atoms again, without strain. Each method has its own lattice and elastic constants, and its cutoff's middle is 510 eV in PBEsol, 570 eV in r²SCAN and 510 eV in RPBE. Each relaxed cell was searched for lower electronic states of that symmetry. A strained one starts from the unstrained structure and magnetic order, so another form may come lower under strain. Dipoles come from the stress less the perfect supercell's, averaged over the defect's own symmetry.", "known_error": "This kind missed its check against measurements. The main methods missed five measured migration volumes, all small and four of them in metals, by 93% of their mean size on average, and one in its sign. PBEsol came within 15% on average of ten activation volumes of diffusion in Cu, Ag, Au and Al, but those are mostly the vacancy's formation. Five interstitials' anisotropies at rest in bcc metals came within 4% on average, though four were measured only as one range. No compound or saddle's anisotropy was checked. The k-mesh suits the barrier and the migration volume, in which its error mostly cancels, but is coarse for each state's own relaxation volume and dipole. ", "definitions": "Strain and stress are positive in tension. The conventional cell's a lies along x and its b in the plane of x and y, and tensors are listed as xx, yy, zz, yz, xz and xy. The elastic dipole is minus the formation energy's slope in the strain, with the atoms' chemical potentials fixed. The relaxation volume is that energy's slope in the pressure, where 1 Å³ is 6.24 meV/GPa. It's the crystal's change of volume at a fixed number of sites. An atom's listed neighbours are only its nearest, and may leave out bonds that are over about a tenth longer. The barrier is the saddle's energy over the lowest form's, which needn't lie beside it, and leaves out the defect's formation. The migration dipole is the saddle's less the mean over the lowest form's orientations, and a positive migration volume means that pressure raises the barrier. Under biaxial strain the crystal is a film on the named plane with a free face, and under uniaxial stress a bar along the named direction with free sides, both by linear elasticity. Slopes are for the printed orientation under each equivalent plane or direction. The series takes at each sign the one that lowers the energy most, as if the defect could turn, and does so for the form and the saddle separately, so it gives the easiest copy of this hop, which needn't be enough for long-range travel. The barrier's slopes hold only while a strain splits the lowest form's orientations by less than kT.", "notes": [], "host_crystal": {"space_group": "Fm-3m", "a_b_c_Å": {"PBEsol": [4.552, 4.552, 4.552], "r²SCAN": [4.586, 4.586, 4.586], "RPBE": [4.619, 4.619, 4.619]}, "volume_per_atom_Å3": {"PBEsol": 11.79, "r²SCAN": 12.06, "RPBE": 12.32}, "bulk_modulus_GPa": {"PBEsol": 269, "r²SCAN": 262, "RPBE": 237}, "elastic_constants_in_PBEsol_GPa": {"C11": 582, "C12": 112, "C44": 124}}, "lowest_form": {"structure_in_PBEsol": {"point_group_within_0.04_Å": "-43m", "in_words": "One F lies between the sites, with 4 Zr at 2.09 Å and 4 N at 2.21 Å.", "nearest_atoms_Å": ["F 0.00 0.00 0.00", "Zr -1.21 1.21 -1.21", "Zr -1.21 -1.21 1.21", "Zr 1.21 -1.21 -1.21", "Zr 1.21 1.21 1.21", "N -1.28 -1.28 -1.28", "N -1.28 1.28 1.28", "N 1.28 1.28 -1.28", "N 1.28 -1.28 1.28"]}, "Bader_charges_and_volumes_in_PBEsol": "F -0.79 e and 6.9 Å³; the perfect host's N -1.87 e and 12.0 Å³; the perfect host's Zr +1.87 e and 11.6 Å³", "elastic_dipole_eV": {"PBEsol": [18.1, 18.1, 18.1, 0.0, 0.0, 0.0], "r²SCAN": [18.3, 18.3, 18.3, 0.0, 0.0, 0.0], "RPBE": [18.1, 18.1, 18.1, 0.0, 0.0, 0.0]}, "relaxation_volume_Å3": {"PBEsol": 10.8, "r²SCAN": 11.2, "RPBE": 12.2}}, "saddle": {"structure_in_PBEsol": {"point_group_within_0.04_Å": "mmm", "in_words": "One F lies between the sites, with 2 Zr at 1.96 Å and 2 N at 2.10 Å. The host's other largest moves are N by 0.49 Å, N by 0.49 Å, Zr by 0.35 Å and Zr by 0.35 Å.", "nearest_atoms_Å": ["F 0.00 0.00 0.00", "Zr -1.39 0.00 1.39", "Zr 1.39 0.00 -1.39", "N -1.48 0.00 -1.48", "N 1.48 0.00 1.48"]}, "Bader_charges_and_volumes_in_PBEsol": "F -0.80 e and 8.0 Å³", "elastic_dipole_eV": {"PBEsol": [35.7, 3.0, 35.7, 0.0, 2.3, 0.0], "r²SCAN": [35.8, 3.1, 35.8, 0.0, 3.3, 0.0], "RPBE": [34.4, 4.2, 34.4, 0.0, 2.9, 0.0]}, "relaxation_volume_Å3": {"PBEsol": 14.8, "r²SCAN": 15.2, "RPBE": 16.4}}, "hop": {"largest_moves_between_its_ends": "F by (0.0, 2.3, 0.0) Å", "barrier_eV": {"PBEsol": 1.86, "r²SCAN": 1.77, "RPBE": 1.54}, "migration_dipole_eV": {"PBEsol": [17.6, -15.2, 17.6, 0.0, 2.3, 0.0], "r²SCAN": [17.5, -15.2, 17.5, 0.0, 3.3, 0.0], "RPBE": [16.2, -13.9, 16.2, 0.0, 2.9, 0.0]}, "migration_volume_Å3": {"PBEsol": 4.0, "r²SCAN": 4.0, "RPBE": 4.2}, "slopes_of_the_barrier": {"meV_per_%_of_biaxial_strain": {"(0 0 1), (1 0 0)": {"PBEsol": 44, "r²SCAN": 52, "RPBE": 47}, "(0 1 0)": {"PBEsol": -411, "r²SCAN": -415, "RPBE": -385}}, "meV_per_%_of_strain_under_uniaxial_stress": {"[1 0 0], [0 0 1]": {"PBEsol": -172, "r²SCAN": -171, "RPBE": -158}, "[0 1 0]": {"PBEsol": 209, "r²SCAN": 213, "RPBE": 197}}}, "classical_rates_with_an_assumed_prefactor_of_1e13_per_s": {"at_400_°C": {"log10_of_hops_per_s": {"PBEsol": -0.9, "r²SCAN": -0.2, "RPBE": 1.5}, "factor_at_1_GPa_of_pressure": {"PBEsol": 0.65, "r²SCAN": 0.65, "RPBE": 0.64}, "range_of_the_methods_in_decades": 2.4}}}, "agreement_of_the_methods": "Each of the defect's volumes and slopes has 3 methods. Of the 7 that aren't close to zero, they agree on every sign, and their range is a median 8% of the largest size. With PBEsol on 6×6×6 k-points, the migration volume is 4.0 Å³ against 4.0, which differs by 0% of the host's volume per atom. Its dipole's components change by up to 0.3 eV and its principal values by 0.3, of at most 19.9. The barrier there is 1.86 eV again.", "series_in_PBEsol": {"hydrostatic_pressure": {"volume_change_%": [-1.5, 0.0, 1.5], "pressure_GPa": [4.17, 0.0, -3.89], "lowest_form": {"mean_distance_from_F_to_its_4_nearest_Zr_Å": [2.074, 2.086, 2.099]}, "saddle": {"mean_distance_from_F_to_its_2_nearest_Zr_Å": [1.951, 1.961, 1.97]}, "barrier_eV": [1.961, 1.86, 1.761]}, "biaxial_strain_on_(0 0 1)_unless_another_is_named": {"strain_%": [-2.0, -1.0, 0.0, 1.0, 2.0], "stress_GPa": [-14.84, -6.95, 0.0, 6.1, 11.43], "volume_change_per_unit_strain": 1.61, "lowest_form": {"mean_distance_from_F_to_its_4_nearest_Zr_Å": [2.069, 2.075, 2.086, 2.101, 2.12]}, "saddle": {"plane": ["(0 0 1)", "(0 0 1)", null, "(0 1 0)", "(0 1 0)"], "mean_distance_from_F_to_its_2_nearest_Zr_Å": [1.953, 1.956, 1.961, 1.982, 2.004]}, "barrier_eV": [1.674, 1.79, 1.86, 1.49, 1.19]}, "uniaxial_stress_along_[1 0 0]_unless_another_is_named": {"strain_%": [-1.0, 0.0, 1.0], "stress_GPa": [-5.77, 0.0, 5.15], "volume_change_per_unit_strain": 0.68, "lowest_form": {"mean_distance_from_F_to_its_4_nearest_Zr_Å": [2.082, 2.086, 2.094]}, "saddle": {"direction": ["[0 1 0]", null, "[1 0 0]"], "mean_distance_from_F_to_its_2_nearest_Zr_Å": [1.966, 1.961, 1.97]}, "barrier_eV": [1.663, 1.86, 1.68]}}, "run_times": ["PBEsol relaxation and search for lower states of the perfect supercell, in the DFT code, 2 runs (128 atoms): 78 to 114 s each on 32 vCPUs (AMD EPYC, Intel Xeon).", "PBEsol relaxation and search for lower states, in the DFT code, 2 runs (129 atoms): 296 to 626 s each on 32 vCPUs (AMD EPYC, Intel Xeon).", "PBEsol relaxations and searches for lower states under strain of the perfect supercell, in the DFT code, 5 runs (128 atoms): 150 to 630 s each on 32 vCPUs (AMD EPYC, Intel Xeon).", "PBEsol relaxations and searches for lower states under strain, in the DFT code, 3 runs (129 atoms): 524 to 1,005 s each on 32 vCPUs (Intel Xeon).", "PBEsol saddle search, in the DFT code (129 atoms): 796 s on 32 vCPUs (Intel Xeon).", "PBEsol saddle search and search for lower states, in the DFT code, 2 runs (129 atoms): 1,302 to 3,047 s each on 32 vCPUs (AMD EPYC).", "PBEsol saddle searches and searches for lower states under strain, in the DFT code, 3 runs (129 atoms): 1,494 to 1,704 s each on 32 vCPUs (AMD EPYC, Intel Xeon).", "r²SCAN relaxation and search for lower states of the perfect supercell, in the DFT code (128 atoms): 92 s on 32 vCPUs (AMD EPYC).", "r²SCAN relaxation and search for lower states, in the DFT code (129 atoms): 614 s on 32 vCPUs (Intel Xeon).", "r²SCAN saddle search and search for lower states, in the DFT code (129 atoms): 371 s on 32 vCPUs (AMD EPYC).", "RPBE relaxation and search for lower states of the perfect supercell, in the DFT code (128 atoms): 78 s on 32 vCPUs (Intel Xeon).", "RPBE relaxation and search for lower states, in the DFT code (129 atoms): 189 s on 32 vCPUs (AMD EPYC).", "RPBE saddle search and search for lower states, in the DFT code (129 atoms): 797 s on 32 vCPUs (Intel Xeon)."]}